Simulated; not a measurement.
{"formula": "ErOs2Si2", "space_group": "I4/mmm", "property": "electric field gradients and quadrupole couplings", "method": {"name": "r²SCAN", "program": "our DFT code", "known_error": "These runs use's own PAW data, which differ from the ground state's."}, "notes": ["The gradients are for atoms at rest. Vzz is the tensor's principal value of largest size. A coupling is the size of eQVzz/h, for the isotope's tabulated quadrupole moment Q (Stone, IAEA, INDC(NDS)-0833, 2021).", "Spin–orbit coupling is left out, which can move the gradients at and beside Os. In our tests it moved some heavy elements' by next to nothing, and Bi's in Bi₂Se₃ by over half.", "We haven't compared a gradient at Os with measurement, so the known error doesn't cover it.", "In our tests on five metals of lanthanides with 4f in the core, each relaxed in both codes, our DFT code's and VASP's gradients at atoms other than the lanthanide and Pt differed by up to a quarter, and small ones and their asymmetries by more.", "Any hyperfine field from the 4f moments of Er is left out.", "The remaining notes are on the crystal's structure and ground state.", "Er is calculated as trivalent, with its 4f electrons held in the core, so their moment and levels are left out. Its PAW file is pslibrary's, regenerated with an added f projector that was set by agreement with VASP.", "The ground state's values with spin–orbit coupling are our DFT code's without it, plus the changes that VASP finds in r²SCAN, since our DFT code can't add it with our PAW files that hold 4f electrons in the core."], "caution": "Some of these results are doubtful; see the notes after them.", "values": {"sites": {"Er": {"Vzz_1e21_V_per_m2": null}, "Os": {"Vzz_1e21_V_per_m2": 18.0, "asymmetry": 0.0, "Vzz_axis": "along c", "isotope": "189Os", "quadrupole_coupling_size_MHz": 374, "highest_NQR_line_MHz": 187}, "Si": {"Vzz_1e21_V_per_m2": 1.49, "asymmetry": 0.0}}}, "structure": {"cell": {"a": 4.151, "c": 9.541}, "sites": [["Er", "2a", 0, 0, 0], ["Os", "4d", 0, 0.5, 0.25], ["Si", "4e", 0, 0, 0.3718]], "relaxed_in": "r²SCAN", "starting_structure": "a measured one from the Crystallography Open Database"}, "ground_state": {"method": "r²SCAN", "program": "our DFT code", "energy_above_hull_meV_per_atom": 0, "magnetic_order_without_4f_moments": "none"}, "notes_on_the_results": {"notes": ["In 10²¹ V/m², Vzz comes out as −20.8 (asymmetry 0.00) at Er. That isn't given as a value, since the 4f electrons are frozen as a round shell, which leaves out their own gradient.", "By Löwdin's projections in our DFT code, Os's d orbitals hold 7.28 electrons, and dxy + dx²−y² − (dxz + dyz)/2 − dz² is −0.18, with z along the axis of Vzz. These counts move charge from anions to cations, so they compare only between sites with like neighbours, and to about 0.03 electron. A positive imbalance makes Vzz more positive, but uneven p orbitals, which aren't counted, often outweigh it.", "At Si, a coarser mesh of k-points may change the gradient by up to a quarter, or by 0.04 × 10²¹ V/m² where it is small."]}, "run_times": {"this_property": ["Our DFT code, r²SCAN single point with electric field gradients (5 atoms, 4,800 k-points): 23 s on 4 vCPUs (Intel Xeon).", "Our DFT code, r²SCAN single point with electric field gradients on a coarser k-mesh as a check (5 atoms, 2,304 k-points): 10 s on 4 vCPUs (AMD EPYC).", "Our DFT code, r²SCAN single point (5 atoms, 1,152 k-points): 11 s on 4 vCPUs (AMD EPYC).", "Together these used 2.9 vCPU-minutes."]}}